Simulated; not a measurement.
{"series": "ZrSSe (Se–Zr–S from the bottom) on one layer, antiparallel, on a common lattice", "what_changes": "the lower layer", "about": "These values are gathered from the members' own records, and the series may have further members that aren't given here. A pair of members is compared in the methods that have both. The methods disagree on it if two put it in opposite orders, each by more than any stated margin, and it's otherwise too close to tell if one is within that margin. Signs are counted likewise. A percentage is null where the mean size is within the margin. Agreement between methods doesn't show that they're right.", "quantities": [{"quantity": "the size of the change in the potential's step between the two hollow stackings, in mV", "methods_and_checks": ["Plane-wave PAW DFT in VASP, for free-standing layers with static nuclei, each in its method's own structure. Any values in HSE06 or the RPA are instead single points on the r²SCAN+rVV10 structures. Each layer's type of structure is assumed, and it may never have been made in that form. r²SCAN+rVV10's steps are 10% off measured ones in bilayers and 20% in thicker stacks, for BN and dichalcogenides. It puts MoS₂'s above those of WS₂, MoSe₂ and WSe₂, where the one study of all four puts it lowest. Barriers, binding energies and gaps weren't checked against measurements, and the one wall's width that was is 51% too large. "], "members": [{"member": "GaSe", "r²SCAN+rVV10": 58.8, "LDA": 91.7, "HSE06-D3(BJ)": 46.1}, {"member": "HfSe₂", "note": "In rev-vdW-DF2 with spin–orbit coupling and LDA a gap is under 0.15 eV, or closed. So small a gap is rough, since the k-mesh and the smearing can move it by a few hundredths of an eV or more. Its own record lists a doubt.", "r²SCAN+rVV10": 132.2, "LDA": 241.0, "HSE06-D3(BJ)": 114.9}, {"member": "PtSe₂", "note": "In rev-vdW-DF2 with spin–orbit coupling and LDA a gap is under 0.15 eV, or closed. So small a gap is rough, since the k-mesh and the smearing can move it by a few hundredths of an eV or more. Its own record lists a doubt.", "r²SCAN+rVV10": 138.6, "LDA": 207.4, "HSE06-D3(BJ)": 133.0}, {"member": "SnSe₂", "r²SCAN+rVV10": 111.4, "LDA": 189.7, "HSE06-D3(BJ)": 95.0}, {"member": "SnS₂", "r²SCAN+rVV10": 113.6, "LDA": 211.3, "HSE06-D3(BJ)": 93.3}, {"member": "ZrSSe (S–Zr–Se from the bottom)", "r²SCAN+rVV10": 142.5, "LDA": 255.4, "HSE06-D3(BJ)": 124.8}, {"member": "ZrSe₂", "note": "In rev-vdW-DF2 with spin–orbit coupling and LDA a gap is under 0.15 eV, or closed. So small a gap is rough, since the k-mesh and the smearing can move it by a few hundredths of an eV or more. Its own record lists a doubt.", "r²SCAN+rVV10": 137.5, "LDA": 251.1, "HSE06-D3(BJ)": 120.2}, {"member": "ZrS₂", "r²SCAN+rVV10": 96.4, "LDA": 188.2, "HSE06-D3(BJ)": 78.0}], "agreement": {"margin": 1.0, "all methods": {"on_each_member's_sign": {"agree": 8, "disagree": 0}, "on_each_pair's_order": {"agree": 23, "disagree": 5}}, "LDA against r²SCAN+rVV10": {"on_each_member's_sign": {"agree": 8, "disagree": 0}, "on_each_pair's_order": {"agree": 25, "disagree": 3}, "mean_difference": 88.1, "mean_absolute_difference_as_percent_of_the_mean_size": 75.7, "mean_absolute_difference_in_changes_between_members_as_percent_of_their_mean_size": 98.8}, "HSE06-D3(BJ) against r²SCAN+rVV10": {"on_each_member's_sign": {"agree": 8, "disagree": 0}, "on_each_pair's_order": {"agree": 26, "disagree": 2}, "mean_difference": -15.7, "mean_absolute_difference_as_percent_of_the_mean_size": 13.5, "mean_absolute_difference_in_changes_between_members_as_percent_of_their_mean_size": 15.1}}}, {"quantity": "the barrier to sliding out of the lower hollow, in meV per cell"}, {"quantity": "the binding energy, in meV/Å²"}, {"quantity": "the spacing in the lower hollow, in Å", "methods_and_checks": ["Plane-wave PAW DFT in VASP, for free-standing layers with static nuclei, each in its method's own structure. Any values in HSE06 or the RPA are instead single points on the r²SCAN+rVV10 structures. Each layer's type of structure is assumed, and it may never have been made in that form. r²SCAN+rVV10's steps are 10% off measured ones in bilayers and 20% in thicker stacks, for BN and dichalcogenides. It puts MoS₂'s above those of WS₂, MoSe₂ and WSe₂, where the one study of all four puts it lowest. Barriers, binding energies and gaps weren't checked against measurements, and the one wall's width that was is 51% too large. "], "members": [{"member": "GaSe", "r²SCAN+rVV10": 3.16, "LDA": 2.888}, {"member": "HfSe₂", "note": "In rev-vdW-DF2 with spin–orbit coupling and LDA a gap is under 0.15 eV, or closed. So small a gap is rough, since the k-mesh and the smearing can move it by a few hundredths of an eV or more. Its own record lists a doubt.", "r²SCAN+rVV10": 3.181, "LDA": 2.947}, {"member": "PtSe₂", "note": "In rev-vdW-DF2 with spin–orbit coupling and LDA a gap is under 0.15 eV, or closed. So small a gap is rough, since the k-mesh and the smearing can move it by a few hundredths of an eV or more. Its own record lists a doubt.", "r²SCAN+rVV10": 3.086, "LDA": 2.831}, {"member": "SnSe₂", "r²SCAN+rVV10": 3.126, "LDA": 2.831}, {"member": "SnS₂", "r²SCAN+rVV10": 3.077, "LDA": 2.8}, {"member": "ZrSSe (S–Zr–Se from the bottom)", "r²SCAN+rVV10": 3.168, "LDA": 2.921}, {"member": "ZrSe₂", "note": "In rev-vdW-DF2 with spin–orbit coupling and LDA a gap is under 0.15 eV, or closed. So small a gap is rough, since the k-mesh and the smearing can move it by a few hundredths of an eV or more. Its own record lists a doubt.", "r²SCAN+rVV10": 3.161, "LDA": 2.916}, {"member": "ZrS₂", "r²SCAN+rVV10": 3.118, "LDA": 2.891}], "agreement": {"margin": 0.005, "all methods": {"on_each_member's_sign": {"agree": 8, "disagree": 0}, "on_each_pair's_order": {"agree": 23, "disagree": 1, "too_close_to_tell": 4}}, "LDA against r²SCAN+rVV10": {"on_each_member's_sign": {"agree": 8, "disagree": 0}, "on_each_pair's_order": {"agree": 23, "disagree": 1, "too_close_to_tell": 4}, "mean_difference": -0.257, "mean_absolute_difference_as_percent_of_the_mean_size": 8.2, "mean_absolute_difference_in_changes_between_members_as_percent_of_their_mean_size": 60.0}}}, {"quantity": "the gap in the hollow that is lower in r²SCAN+rVV10, in eV", "methods_and_checks": ["Plane-wave PAW DFT in VASP, for free-standing layers with static nuclei, each in its method's own structure. Any values in HSE06 or the RPA are instead single points on the r²SCAN+rVV10 structures. Each layer's type of structure is assumed, and it may never have been made in that form. r²SCAN+rVV10's steps are 10% off measured ones in bilayers and 20% in thicker stacks, for BN and dichalcogenides. It puts MoS₂'s above those of WS₂, MoSe₂ and WSe₂, where the one study of all four puts it lowest. Barriers, binding energies and gaps weren't checked against measurements, and the one wall's width that was is 51% too large. "], "members": [{"member": "GaSe", "r²SCAN+rVV10": 0.789, "LDA": 0.433, "HSE06": 1.196}, {"member": "HfSe₂", "note": "In rev-vdW-DF2 with spin–orbit coupling and LDA a gap is under 0.15 eV, or closed. So small a gap is rough, since the k-mesh and the smearing can move it by a few hundredths of an eV or more. Its own record lists a doubt.", "r²SCAN+rVV10": 0.769, "LDA": 0.227, "HSE06": 1.132}, {"member": "PtSe₂", "note": "In rev-vdW-DF2 with spin–orbit coupling and LDA a gap is under 0.15 eV, or closed. So small a gap is rough, since the k-mesh and the smearing can move it by a few hundredths of an eV or more. Its own record lists a doubt.", "r²SCAN+rVV10": 0.68, "LDA": 0.24, "HSE06": 1.056}, {"member": "SnSe₂", "r²SCAN+rVV10": 1.043, "LDA": 0.583, "HSE06": 1.413}, {"member": "SnS₂", "r²SCAN+rVV10": 0.897, "LDA": 0.407, "HSE06": 1.328}, {"member": "ZrSSe (S–Zr–Se from the bottom)", "r²SCAN+rVV10": 0.993, "LDA": 0.362, "HSE06": 1.401}, {"member": "ZrSe₂", "note": "In rev-vdW-DF2 with spin–orbit coupling and LDA a gap is under 0.15 eV, or closed. So small a gap is rough, since the k-mesh and the smearing can move it by a few hundredths of an eV or more. Its own record lists a doubt.", "r²SCAN+rVV10": 0.69, "LDA": 0.069, "HSE06": 1.07}, {"member": "ZrS₂", "r²SCAN+rVV10": 0.968, "LDA": 0.389, "HSE06": 1.366}]}]}